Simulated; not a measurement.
{"formula": "TbCuAl", "space_group": "P-62m", "property": "optical response and colour of a metal", "method": {"name": "r²SCAN", "program": "our DFT code", "known_error": "In our tests on 21 metals, its reflectance near 633 nm missed the measured one by 4 percentage points in the median, but by 19 to 28 in copper, TiN and AuAl₂, and in an earlier test by 38 in VN."}, "notes": ["The spectrum is that of independent particles, without local fields or spin–orbit coupling. The free electrons' damping isn't calculated, but taken as 0.1 eV. The transitions between bands are smeared by 0.1 eV, and their lifetimes, which would smooth peaks and dips, are left out.", "A reflectance is a flat surface's at normal incidence, and the colour is that of its mirror reflection in daylight. They and ε are means over polarisations. The film is free-standing and has that mean ε, and the sunlight is AM1.5G. The sphere is far smaller than the wavelength, and a value for a range is a mean over photon energy.", "r²SCAN puts the filled d bands of Cu too high, so any transitions from them begin too low, in a true metal by some tenths of an eV. The 4f electrons of Tb are held in the core, so every transition from or to them is missing.", "The lowest plasmon is taken as the first energy at which ε₁ rises through zero with an ε₂ under 2, or under 5 if that zero is sharp. The strongest peak of energy loss can lie far higher. Over 8 eV ε₁ often grazes zero, so the plasmon can be many eV wide, and another zero could have counted. Its energy hasn't been tested against measurement.", "The remaining notes are on the crystal's structure and ground state.", "Tb is calculated as trivalent, with its 4f electrons held in the core, so their moment and levels are left out. Its PAW file is pslibrary's, regenerated with an added f projector that was set by agreement with VASP."], "caution": "The crystal's structure or ground state is in some doubt; see the notes after the results.", "values": {"unscreened_plasma_energy_of_free_electrons_eV": 3.59, "least_unscreened_plasma_energy_over_polarisations_eV": 3.2, "polarisation_of_plasmon_and_onset": "along c", "lowest_plasmon_eV": 14.36, "interband_onset_eV": null, "reflectance_percent": {"450 nm": 53, "550 nm": 53, "633 nm": 53, "650 nm": 54}, "permittivity_at_633_nm": {"ε1": 0.01, "ε2": 19}, "interband_ε2": {"0.5 eV": 46, "0.75 eV": 37, "1 eV": 33, "1.25 eV": 25, "1.5 eV": 26, "2 eV": 19, "3 eV": 13, "5 eV": 7.1}, "colour_CIELAB": {"L*": 78, "a*": 0, "b*": 0, "C*": 0}, "sunlight_absorbed_by_an_opaque_piece_percent": 43, "daylight_through_a_10_nm_film_percent": 24, "width_of_hyperbolic_range_eV": 0.0, "absorption_of_a_small_sphere_in_water_um2_per_um3": {"400 to 700 nm": 16, "700 to 1350 nm": 5.4}, "mean_interband_ε2_from_800_to_2500_nm": 33}, "structure": {"cell": {"a": 7.038, "c": 3.988}, "sites": [["Tb", "3f", 0.416, 0, 0], ["Cu", "1a", 0, 0, 0], ["Cu", "2d", "1/3", "2/3", 0.5], ["Al", "3g", 0.7673, 0, 0.5]], "relaxed_in": "r²SCAN", "starting_structure": "a calculated one from the Materials Project"}, "ground_state": {"method": "r²SCAN", "program": "our DFT code", "energy_above_hull_meV_per_atom": 0, "magnetic_order_without_4f_moments": "none"}, "notes_on_the_results": {"notes": ["The free electrons' plasma energy is 3.59 eV (3.2 across c and 4.3 along c). The plasmon is given for light polarised along c, where the crystal conducts best. That polarisation's ε₁ first rises through zero at 1.27 eV, but with an ε₂ of 17 that is too damped to count as a plasmon. The lowest zero that is sharp, or has little loss, is the plasmon at 14.36 eV.", "For light polarised along c, the ε₂ of the transitions between bands is already over 1 at 0.3 eV, the lowest energy that is looked at, so no onset is given. A clear window, in which it stays under 1 just above the plasmon, is looked for only where the plasmon lies under 5 eV.", "At 633 nm, by axis, ε is 0.63 + 19i across c and −1.2 + 18i along c.", "The absorption of a small sphere of it in water has no strong, clear peak between 0.5 and 5 eV, but rises to 71 μm² per μm³ by 5 eV. The sphere's plasmon needs ε₁ near −3.5 and a small ε₂.", "From 2.83 eV to 3.45 eV, ε₁ is negative for one polarisation and positive for another, and that is the widest of several such stretches. But to count as hyperbolic it has to be larger in size than ε₂ in both, and no such range is 0.05 eV wide. Within that stretch it comes nearest at 3.00 eV, where ε is −4.6 + 14i across c and 1.9 + 11i along c.", "The remaining notes are on the crystal's structure and ground state.", "Learned potentials relaxed some other structures of this formula and put them higher, and DFT didn't calculate them, so one may still be lower."]}, "run_times": {"this_property": ["Our DFT code, r²SCAN single point with independent-particle optics (9 atoms, 396 k-points, 65 empty bands): 31 min on 4 vCPUs (Intel Xeon 6975P-C)."]}}